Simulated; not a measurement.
{"formula": "TaS2", "space_group": "P-3m1", "property": "shifts of the vibrations at Γ with pressure", "method": {"name": "harmonic modes at Γ, from force constants by displacements in r²SCAN+rVV10, in cells with 2% less and more volume, with the shape and atoms relaxed", "program": "The DFT code, with our own scripts for the modes and their slopes", "known_error": "In our only test on a metal, Sb, the slope was nearly twice the measured one, while in 14 insulators without moments, half of 62 measured slopes, all under 10 cm⁻¹ per GPa, were met within 0.4."}, "notes": ["A Grüneisen parameter is −d ln ν/d ln V, and a slope is that times the frequency over the bulk modulus, both at zero pressure and 0 K.", "In our tests on 20 non-magnetic metals in r²SCAN, 1.5 times the k-points along each axis changed the highest line's Grüneisen parameter by 3% or less in 18, and by 10 and 14% in the other two.", "In our tests, two codes' Grüneisen parameters differed by up to 0.15 for lines above 170 cm⁻¹, and mostly by up to 0.4 for those from 90 to 150, and none under 90 was compared.", "The k-points can move a metal's low modes far: in our tests a denser mesh raised one by half in one metal, and made a large imaginary one real in another.", "Wavevectors q are in the reciprocal axes of the conventional cell.", "The values leave out spin–orbit coupling."], "caution": "Some of these results are doubtful; see the notes after them.", "values": {"highest_mode_slope_cm-1_per_GPa": 5.0, "highest_mode_gruneisen_parameter": 0.49, "least_gruneisen_parameter_of_modes_from_50_cm-1": 0.27, "modes": [{"frequency_cm-1": 224, "symmetry": "Eu", "allowed_in": "infrared", "gruneisen_parameter": 0.66, "slope_cm-1_per_GPa": 3.9, "kinetic_energy_and_motion": "S 74%, Ta 26%"}, {"frequency_cm-1": 271, "symmetry": "Eg", "allowed_in": "Raman", "gruneisen_parameter": 0.43, "slope_cm-1_per_GPa": 3.1, "kinetic_energy_and_motion": "S 100%"}, {"frequency_cm-1": 373, "symmetry": "A2u", "allowed_in": "infrared", "gruneisen_parameter": 0.27, "slope_cm-1_per_GPa": 2.7, "kinetic_energy_and_motion": "S 74%, Ta 26%; stretches Ta–S"}, {"frequency_cm-1": 381, "symmetry": "A1g", "allowed_in": "Raman", "gruneisen_parameter": 0.49, "slope_cm-1_per_GPa": 5.0, "kinetic_energy_and_motion": "S 100%"}], "bulk_modulus_GPa": 38, "percent_change_of_axes_for_1_percent_of_volume": {"a": 0.13, "c": 0.74}}, "structure": {"cell": {"a": 3.365, "c": 5.953}, "sites": [["Ta", "1a", 0, 0, 0], ["S", "2d", "1/3", "2/3", 0.2553]], "relaxed_in": "r²SCAN+rVV10", "starting_structure": "a calculated one from the Materials Project"}, "ground_state": {"method": "r²SCAN+rVV10", "program": "dft", "energy_above_hull_meV_per_atom": 23, "magnetic_order": "none"}, "notes_on_the_results": {"notes": ["If it's really a metal, free electrons largely hide the infrared lines.", "Its harmonic spectrum, by frozen waves, has a mode of 32i cm⁻¹ at q = (1/6, 1/6, 1/2), so the crystal may distort at 0 K, and all of this is for the undistorted structure.", "The remaining notes are on the crystal's structure and ground state.", "The crystal lies 23 meV per atom above another structure of this formula, a measured one (COD 9007815) in space group P6_3/mmc."]}, "run_times": {"this_property": ["r²SCAN+rVV10 relaxation in a fixed cell, 5 runs (3 atoms, 4,400 k-points): from 6 s (1 step) to 10 s (3 steps) on 16 vCPUs (AMD EPYC), summing to 41 s.", "r²SCAN+rVV10 finite-difference Γ-point phonons with their ground state, 3 runs (3 atoms, 3,993 k-points): 34 to 43 s each on 16 vCPUs (AMD EPYC), summing to 1.9 min.", "Together these used 42 vCPU-minutes."]}}